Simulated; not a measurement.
{"formula": "AlF3", "space_group": "R-3c", "property": "point defect", "of": {"defect": "interstitial Cr"}, "method": {"name": "HSE06 supercell at one k-point, with the atoms relaxed from where r²SCAN left them after a search in PBEsol, and corrected for its size", "program": "VASP 6.6.1, with our DFT code for the band gap and the permittivities, and pydefect 0.10.1 for the correction", "known_error": "Twelve levels of V to Ni in five semiconductors, none an oxide or halide, lay 0.2 eV too near the valence band on average and up to 0.75; those tests had no relaxation in the hybrid. This method failed a later check on impurities of many sorts, though it would have passed without the cases in Ge. It missed 11 of 52 measured levels, and we allowed at most a fifth. With each missed one put at a band edge, it was off by 17% of the gap on average, and a guess of mid-gap by 24%. That leaves out 54 more, which it hadn't settled or hadn't been run for. Of the 33 in hosts other than Ge it missed 2, and was off by 9%, against that guess's 24%."}, "notes": ["Charges from +6 to −4 were calculated, in a supercell of 64 atoms whose images lie 9.8 Å apart. There, at one mean-value k-point, away from Γ, VASP relaxed 74 defect structures with PBEsol, and then, with r²SCAN, the best at each charge that the defect held. A relaxation stops, often at its first step in the second functional, once it is predicted to gain under 4 meV more in the first or 8 meV in the second, and that gain is counted. One that runs out of steps may have up to 50 meV left. The size correction (after Kumagai and Oba) uses a static permittivity of 4.7 to 4.9 by axis.", "The remaining notes are on the crystal's structure and ground state.", "The gap of a halide in r²SCAN is typically 25 to 35% too narrow, by our tests."], "caution": "Some of these results are doubtful; see the notes after them.", "values": {"stable_charges": null, "transition_levels": null}, "structure": {"cell": {"a": 4.884, "c": 12.482}, "sites": [["Al", "6b", 0, 0, 0], ["F", "18e", 0.4136, 0, 0.25]], "relaxed_in": "r²SCAN", "starting_structure": "a measured one from the Crystallography Open Database"}, "ground_state": {"method": "r²SCAN", "program": "our DFT code", "energy_above_hull_meV_per_atom": 0, "magnetic_order": "none"}, "notes_on_the_results": {"notes": ["The defect's levels aren't settled, since at a charge of +6 and +5 a run didn't finish or didn't settle. The study goes on without counting those runs of the defect, so none of the numbers below is settled. That leaves no calculated state at a charge of +5, though one there may be stable. It may lie far lower, so any formation energy below may be far too high, and any charge beyond those that were calculated is a guess.", "VASP then relaxed the perfect cell and eleven of the defect's structures in HSE06, on the same lattice. The perfect cell's atoms moved by up to 0.01 Å, which gained 0.01 eV, and the defect's structures were given the same moves beforehand. The valence-band top is the perfect cell's highest level, moved by r²SCAN's step from its k-point to the true top. The gap of 10.52 eV is HSE06's by our DFT code on r²SCAN's structure, plus the 0.01 eV by which relaxing widened it at the cell's k-point.", "As the Fermi level rises through the gap, the defect's charge goes from +3 to +2, then +1, then −1. (+3/+2) lies 3.59 eV above the valence-band top and 6.93 eV below the conduction-band bottom. (+2/+1) lies 5.64 eV above the valence-band top and 4.88 eV below the conduction-band bottom. (+1/−1) lies 9.52 eV above the valence-band top and 1.00 eV below the conduction-band bottom. It takes more than one electron at once (negative U), and there the charge 0 lies 0.63 eV higher.", "Counting from the valence-band top, the study from r²SCAN's energies, in HSE06's gap of 10.51 eV on r²SCAN's structure, has (+3/+2) at 3.84 eV; (+2/+1) at 5.59 eV; (+1/−1) at 9.57 eV.", "At a charge of +3, with three unpaired electrons and 98% of the atoms' spin on one Cr, it has 6 F at 1.84 to 2.03 Å, and one Al atom has moved 2.0 Å away from it. At a charge of +2, with four unpaired electrons and 97% of the atoms' spin on one Cr, it has 6 F at 2.02 to 2.30 Å. At a charge of +1, with five unpaired electrons and 97% of the atoms' spin on one Cr, it has 9 F at 2.17 to 2.53 Å. At a charge of −1, with five unpaired electrons and 96% of the atoms' spin on one Cr, it has 4 F at 2.05 to 2.43 Å and 1 Al at 2.41 Å, and one F atom has moved 2.6 Å away from it.", "At a charge of +6 the run of a structure that isn't among the stable ones in r²SCAN didn't finish soundly, and is left out.", "The defect's own relaxation in HSE06 gained 0.92 eV at +6, 0.03 eV at +4, 0.02 eV at +3, 0.01 eV at +2, 0.01 eV at +1, 0.01 eV at 0, 0.02 eV at −1, 0.03 eV at −2, 0.03 eV at −3 and 0.03 eV at −4.", "At a charge of +1 the defect can capture a hole from the valence-band top, which frees 5.64 eV. Its luminescence isn't settled, since its levels aren't, so these numbers are only for information. The atoms then move, by 3.3 amu^½ Å in mass-weighted distance, and give 1.51 eV to phonons, so the emission peaks at 4.14 eV. Of that relaxation, 0.71 eV is the correction for the cell's size, mostly for the ions' polarisation beyond it. The motion and its forces are only those within the cell. By the forces that set off that motion, the phonons' mean energy is 66 meV, and so the Huang–Rhys factor is 23. That makes the band 0.74 eV wide at half its height in the cold, and 0.80 eV at 300 K. The two states' parabolas cross 2.8 eV up, which is the classical barrier to capture without light. Any error in HSE06's gap passes into these energies.", "At a charge of +6, +4 and +2 at least one starting structure didn't settle, or rearranged the whole cell, and is left out. Where Cr has a partly filled d or f shell, its levels are less sure, since its starting structures and spins come from semilocal functionals, and a hybrid too can misplace such a shell.", "Only its likeliest places were calculated, so a lower one may have been missed. At a charge of +3 and −1 it has pushed one Al so far that it may have taken that atom's site, and left that atom as the interstitial. The two may then cost less apart. Only the nearest neighbours are listed, so longer bonds may be left out.", "No functional gave this defect settled charges or levels, so there are none to compare."]}, "run_times": {"this_property": ["Our DFT code, r²SCAN single point (8 atoms, 5×5×5 k-mesh): 4 s on 4 vCPUs (AMD EPYC).", "Our DFT code, HSE06 single point with band energies (8 atoms, 4×4×4 k-mesh, bands at 1 k-point): 8 s on 16 vCPUs (AMD EPYC).", "Our DFT code, r²SCAN single point with band energies (8 atoms, 6×6×6 k-mesh, bands at 4 k-points): 4 s on 4 vCPUs (AMD EPYC).", "Our DFT code, r²SCAN DFPT Γ-point phonons, permittivity and Born charges with their ground state (8 atoms, 5×5×5 k-mesh, further k-points of its own for the field's response): 8 s on 16 vCPUs (AMD EPYC).", "pydefect, finite-size charge corrections, 82 runs: 2 to 5 s each on 4 vCPUs, summing to 3.5 min.", "Its runs, timed or not, include those on the perfect crystal, and the semilocal search for the defect's structures."]}}